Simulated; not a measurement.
{"material": "amorphous Fe₅₃Co₃₄Zr₁₃", "nominal_atomic_percent": {"Co": 34.0, "Fe": 53.0, "Zr": 13.0}, "how_its_cells_were_made": "The learned potential PET-OMat-S 1.0 cooled 4 melts of about 100 atoms (starting temperature 1500 to 1800 K) at 12 to 14 K/ps, with its pressure corrected to DFT's, to 45% of their starting temperature, and then to 300 K in a few ps. VASP, in r²SCAN at one k-point, with collinear spin from a ferromagnetic start, then relaxed each glass's atoms and volume at 0 K. So fast a quench leaves more disorder than a real glass has, and the composition may really crystallise or unmix.", "cell": "Number 3 of 3. One cell's values scatter about the glass's.", "atoms_in_the_cell": {"Co": 34, "Fe": 53, "Zr": 13}, "structure": {"method": "A learned potential's quench, relaxed in r²SCAN by VASP.", "cubic_cell_side_angstrom": 10.894, "positions_angstrom": {"Co": [[9.91, 8.47, 1.24], [10.45, 3.62, 10.3], [9.37, 10.37, 6.05], [7.68, 3.31, 2.58], [7.9, 3.41, 10.75], [8.75, 4.02, 6.14], [1.61, 7.57, 1.22], [8.19, 6.13, 2.79], [7.73, 9.06, 10.46], [9.21, 4.65, 1.25], [6.07, 9.5, 3.12], [6.1, 8.15, 6.94], [2.02, 0.58, 7.02], [3.37, 4.14, 8.9], [0.36, 9.47, 7.06], [2.21, 9.07, 8.52], [10.36, 3.5, 7.71], [3.75, 4.06, 4.92], [6.66, 5.16, 9.55], [8.38, 1.3, 7.27], [5.67, 2.94, 9.64], [5.14, 6.33, 8.31], [9.75, 4.06, 3.74], [2.29, 5.35, 1.71], [3.95, 6.92, 1.3], [9.22, 10.21, 8.48], [0.93, 8.89, 3.11], [2.29, 1.62, 4.81], [4.38, 5.03, 2.86], [9.77, 1.65, 9.41], [0.42, 3.85, 1.75], [5.1, 8.66, 9.17], [4.34, 4.57, 0.27], [6.79, 0.77, 3.24]], "Fe": [[4.39, 1.7, 5.84], [5.72, 9.6, 0.81], [6.13, 1.39, 7.83], [0.88, 5.11, 8.52], [1.93, 4.04, 10.72], [0.46, 5.28, 5.78], [3.51, 8.93, 10.86], [5.83, 7.1, 10.78], [3.59, 2.26, 10.59], [0.09, 2.83, 5.48], [7.85, 3.31, 8.37], [0.07, 7.98, 5.27], [9.16, 5.26, 9.3], [2.93, 5.47, 6.87], [6.98, 2.44, 5.74], [3.78, 1.89, 8.23], [10.72, 1.12, 7.16], [5.45, 7.14, 2.99], [1.33, 7.26, 7.16], [0.24, 5.85, 0.15], [3.67, 7.75, 7.01], [2.83, 0.12, 9.64], [9.19, 1.93, 1.27], [4.67, 8.7, 4.87], [6.97, 7.59, 4.81], [0.58, 10.74, 9.1], [7.62, 0.92, 9.92], [9.07, 6.3, 5.05], [2.21, 3.21, 6.67], [3.64, 0.2, 1.13], [7.39, 5.87, 6.97], [0.34, 10.88, 4.78], [5.44, 2.53, 3.87], [7.6, 7.4, 8.82], [1.39, 2.38, 8.83], [6.44, 5.13, 1.36], [9.88, 6.4, 7.29], [4.31, 0.18, 3.85], [5.21, 0.29, 9.84], [9.75, 10.53, 10.82], [0.43, 2.04, 3.17], [8.57, 8.32, 6.66], [2.36, 9.57, 5.19], [7.4, 8.02, 1.79], [10.47, 10.78, 2.27], [5.02, 6.32, 5.67], [8.45, 6.64, 0.21], [1.57, 4.18, 4.0], [6.95, 9.95, 8.31], [3.42, 9.01, 2.57], [1.98, 0.13, 2.9], [1.3, 9.74, 0.6], [7.99, 10.54, 1.57]], "Zr": [[9.01, 9.05, 3.76], [0.99, 1.48, 0.49], [8.95, 1.53, 4.29], [4.27, 10.28, 7.25], [2.71, 6.81, 4.28], [6.01, 1.88, 1.13], [6.76, 10.51, 5.58], [6.7, 4.84, 4.35], [5.29, 3.95, 7.13], [2.83, 6.66, 9.66], [10.8, 6.34, 2.91], [3.12, 2.71, 2.37], [10.52, 8.03, 9.49]]}}, "density": {"method": "The volume that VASP's r²SCAN gave after the learned potential's quench.", "known_error": "Against 31 measured amorphous metals it was 3% high on average, and its root-mean-square error in a change was 9%.", "g_per_cm3": 7.9}}